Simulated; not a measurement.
{"series": "Scattering at the faces of Ni3Si (L12), flat and bare", "what_changes": "the face", "about": "These values are gathered from the members' own records, and the series may have further members that aren't given here. A pair of members is compared in the methods that have both. The methods disagree on it if two put it in opposite orders, each by more than any stated margin, and it's otherwise too close to tell if one is within that margin. Signs are counted likewise. A percentage is null where the mean size is within the margin. Agreement between methods doesn't show that they're right.", "quantities": [{"quantity": "drift_lost", "methods_and_checks": ["Plane-wave PAW DFT in the DFT code gave the probabilities with which the face reflects each Bloch state at the Fermi level of a half-infinite crystal into each other one. Boltzmann's equation then gave what that costs a current along the face, with the crystal's own band velocities and one mean free path for all states. Nothing is fitted. Each face is flat, and was relaxed in r²SCAN in its smallest repeat. All methods share those structures. Faces and their endings were chosen by their geometry, and not by their energies. drift_lost is 0 for a face that keeps every electron's velocity along it, and 1 for a diffuse one, and it passes 1 where electrons are turned back. One minus it is the specularity that gives a thick film the same resistivity under Fuchs' boundary condition on this crystal's own Fermi surface. That isn't the one that the free-electron formula would fit, nor the share that keeps its wavevector. The added resistivity times the thickness is for one such face on a film that is much thicker than the mean free path, and doesn't depend on that path. Both are means over the current's directions in the face, unless one is named. A point defect's cross-section is the rise in drift_lost over the flat bare face's, times the area for each defect. The atoms are frozen. Left out are roughness on scales beyond the cell, any conduction by surface states or by a covering layer itself, collisions while an electron lingers at the face, and a thin film's own quantised bands. This method missed its lab check. The main method differed from 14 measured rises in resistivity of thin single-crystal films, of 6 elemental metals, by a factor of 1.8 on average (all too low), with a guessed roughness or cover and the other face diffuse. In the one magnet it was over fourfold too low. It differed from 12 measured effects of covering or roughening a face by a factor of 2.0 on average, and on differences between one metal's covers did hardly better than predicting none. Nearly all of those measurements are from one laboratory. No compound has a firm check. Earlier calculations of scattering at faces missed too. For adsorbates in eight small cells, a cutoff of 570 eV, a thicker slab and a denser self-consistent mesh each moved drift_lost by at most 1.5%, four times the summed k-points by at most 3% (but one bare face's by 7%), and a deeper and finer relaxation by at most 6%. Cells 1.5 times as wide moved it by at most 3% for four rough faces and by +13% for an oxidised one, and raised four lone adsorbates' cross-sections by 0 to 23%. A smearing of 0.2 eV can itself change a face's reflections. Quantum wave packets, in tight-binding models fitted to DFT, were run on wide unrelaxed films 4 to 10 nm thick, with a lifetime of 15 fs. Their rise over the bulk's resistivity was the following multiple of this model's for the same finite film: 1.07 to 1.4 for rough Cu(111) and Cu(100), 1.4 to 1.6 for rough Rh(111), 1.6 to 2.4 for rough Mo(100), 0.8 to 0.9 for flat Cu(111), 1.2 to 1.3 for flat Rh(111), and 1.6 to 1.9 for flat Mo(100). On flat Cu(100) they gave a rise of 2 to 4%, where this model gives under 0.5%."], "members": [{"member": "Ni3Si(100), ending in Ni and Si", "note": "Its values are averaged over the thermal window at 300 K, and aren't the Fermi level's alone. With one lifetime in place of one path, its drift_lost in r²SCAN is 0.03.", "r²SCAN": 0.016, "PBEsol": 0.014, "LAK": 0.017}, {"member": "Ni3Si(111)", "note": "Its values are averaged over the thermal window at 300 K, and aren't the Fermi level's alone. With one lifetime in place of one path, its drift_lost in r²SCAN is 0.35.", "r²SCAN": 0.633, "PBEsol": 0.615, "LAK": 0.652}], "agreement": {"margin": 0.02, "all methods": {"on_each_member's_sign": {"agree": 1, "disagree": 0, "too_close_to_tell": 1}, "on_each_pair's_order": {"agree": 1, "disagree": 0}}, "PBEsol against r²SCAN": {"on_each_member's_sign": {"agree": 1, "disagree": 0, "too_close_to_tell": 1}, "on_each_pair's_order": {"agree": 1, "disagree": 0}, "mean_difference": -0.01, "mean_absolute_difference_as_percent_of_the_mean_size": 3.1, "mean_absolute_difference_in_changes_between_members_as_percent_of_their_mean_size": 2.6}, "LAK against r²SCAN": {"on_each_member's_sign": {"agree": 1, "disagree": 0, "too_close_to_tell": 1}, "on_each_pair's_order": {"agree": 1, "disagree": 0}, "mean_difference": 0.01, "mean_absolute_difference_as_percent_of_the_mean_size": 3.1, "mean_absolute_difference_in_changes_between_members_as_percent_of_their_mean_size": 2.9}}}, {"quantity": "one face's added resistivity times the film's thickness, in µΩ cm nm", "methods_and_checks": ["Plane-wave PAW DFT in the DFT code gave the probabilities with which the face reflects each Bloch state at the Fermi level of a half-infinite crystal into each other one. Boltzmann's equation then gave what that costs a current along the face, with the crystal's own band velocities and one mean free path for all states. Nothing is fitted. Each face is flat, and was relaxed in r²SCAN in its smallest repeat. All methods share those structures. Faces and their endings were chosen by their geometry, and not by their energies. drift_lost is 0 for a face that keeps every electron's velocity along it, and 1 for a diffuse one, and it passes 1 where electrons are turned back. One minus it is the specularity that gives a thick film the same resistivity under Fuchs' boundary condition on this crystal's own Fermi surface. That isn't the one that the free-electron formula would fit, nor the share that keeps its wavevector. The added resistivity times the thickness is for one such face on a film that is much thicker than the mean free path, and doesn't depend on that path. Both are means over the current's directions in the face, unless one is named. A point defect's cross-section is the rise in drift_lost over the flat bare face's, times the area for each defect. The atoms are frozen. Left out are roughness on scales beyond the cell, any conduction by surface states or by a covering layer itself, collisions while an electron lingers at the face, and a thin film's own quantised bands. This method missed its lab check. The main method differed from 14 measured rises in resistivity of thin single-crystal films, of 6 elemental metals, by a factor of 1.8 on average (all too low), with a guessed roughness or cover and the other face diffuse. In the one magnet it was over fourfold too low. It differed from 12 measured effects of covering or roughening a face by a factor of 2.0 on average, and on differences between one metal's covers did hardly better than predicting none. Nearly all of those measurements are from one laboratory. No compound has a firm check. Earlier calculations of scattering at faces missed too. For adsorbates in eight small cells, a cutoff of 570 eV, a thicker slab and a denser self-consistent mesh each moved drift_lost by at most 1.5%, four times the summed k-points by at most 3% (but one bare face's by 7%), and a deeper and finer relaxation by at most 6%. Cells 1.5 times as wide moved it by at most 3% for four rough faces and by +13% for an oxidised one, and raised four lone adsorbates' cross-sections by 0 to 23%. A smearing of 0.2 eV can itself change a face's reflections. Quantum wave packets, in tight-binding models fitted to DFT, were run on wide unrelaxed films 4 to 10 nm thick, with a lifetime of 15 fs. Their rise over the bulk's resistivity was the following multiple of this model's for the same finite film: 1.07 to 1.4 for rough Cu(111) and Cu(100), 1.4 to 1.6 for rough Rh(111), 1.6 to 2.4 for rough Mo(100), 0.8 to 0.9 for flat Cu(111), 1.2 to 1.3 for flat Rh(111), and 1.6 to 1.9 for flat Mo(100). On flat Cu(100) they gave a rise of 2 to 4%, where this model gives under 0.5%."], "members": [{"member": "Ni3Si(100), ending in Ni and Si", "note": "Its values are averaged over the thermal window at 300 K, and aren't the Fermi level's alone. With one lifetime in place of one path, its drift_lost in r²SCAN is 0.03.", "r²SCAN": 0.51, "PBEsol": 0.51, "LAK": 0.52}, {"member": "Ni3Si(111)", "note": "Its values are averaged over the thermal window at 300 K, and aren't the Fermi level's alone. With one lifetime in place of one path, its drift_lost in r²SCAN is 0.35.", "r²SCAN": 31.91, "PBEsol": 34.27, "LAK": 29.65}], "agreement": {"margin": 0.3, "all methods": {"on_each_member's_sign": {"agree": 2, "disagree": 0}, "on_each_pair's_order": {"agree": 1, "disagree": 0}}, "PBEsol against r²SCAN": {"on_each_member's_sign": {"agree": 2, "disagree": 0}, "on_each_pair's_order": {"agree": 1, "disagree": 0}, "mean_difference": 1.18, "mean_absolute_difference_as_percent_of_the_mean_size": 7.3, "mean_absolute_difference_in_changes_between_members_as_percent_of_their_mean_size": 7.5}, "LAK against r²SCAN": {"on_each_member's_sign": {"agree": 2, "disagree": 0}, "on_each_pair's_order": {"agree": 1, "disagree": 0}, "mean_difference": -1.13, "mean_absolute_difference_as_percent_of_the_mean_size": 7.0, "mean_absolute_difference_in_changes_between_members_as_percent_of_their_mean_size": 7.2}}}]}